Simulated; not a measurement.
{"material": "MgCu₂ on c-BN(110)", "family": "contacts to nitride semiconductors", "design": {"semiconductor": "c-BN", "face": "(110)", "contact": "MgCu2"}, "name": "MgCu₂ on c-BN(110)", "semiconductor": "c-BN", "semiconductor_face": "(110)", "contact": "MgCu2", "contact_structure": "relaxed from COD 1524810", "contact_space_group": "Fd-3m", "spin": "none, so any magnetic order is left out", "terminating_element": null, "segregated_element": null, "method": "Periodic cells of alternating semiconductor and contact, each with two interfaces and its own orientation of the contact, which takes the strain. The learned potential PET-MAD chose each cell's endings and arrangement. Our DFT code then relaxed all but the semiconductor's middle in r²SCAN (PAW, 480 eV). A barrier joins r²SCAN's Fermi level to the bulk's HSE06 band edges through the electrostatic potential in that middle, with spin–orbit coupling in the valence edge. It and the interface energy are means of the cell's two interfaces. The interface energy is against the bulk semiconductor and the strained contact, whose strain energy is the learned potential's, at the chemical potentials given, which are in the middle of any range that is left free, and against the pure element for any added atoms. That with no reservoir has each cell at the potentials that favour it least, of those that the two crystals allow. A relaxation has settled once its forces are under 0.12 eV/Å and the next step promises under 0.03 eV, or once they are under 0.35 eV/Å and two steps have gained under 0.03 eV.", "check_against_measurements": {"summary": "This method failed its comparison with measurements on such contacts. Against published electron barriers of 13 contacts on GaN and AlN, it was 1.16 eV off (root mean square), though studies of n-type and p-type layers differ by more than that among themselves. Within one study, the difference between two contacts was 1.00 eV off, which is worse than the 0.42 eV of predicting none. AlGaN₂, BN, most compounds and interface energies are unchecked. That comparison came before the search was made to favour stoichiometric faces, and a rerun of most of its cases was still worse than predicting none. The calculated gaps of GaN and AlN are 3.15 and 5.61 eV, against a measured 3.43 (Liu et al., MRS Proceedings) and 6.02 (Physical Review B 82, 075208, 2010). So these values are this method's, and aren't known to be a real contact's.", "properties": {}}, "notes": ["with one cell, the barrier is that of the arrangement found, and another search could give a different one", "every interface is clean and at 0 K; the search lets the outer 3 to 4 Å of each crystal mix, which for a reactive metal can take up most or all of the contact, as that may be only 11 Å thick", "the search is short and can miss the lowest arrangement, and the barriers have no image lowering or band bending", "the k-mesh is shifted to leave out the zone's centre, so states at a band's very edge aren't sampled; a negative barrier means that the Fermi level lies in the band, and its size is rough", "VASP supplied the band edges' small steps from the k-mesh to the true extrema, and the spin–orbit shift", "in choosing the cells, any more or less N than a stoichiometric face has was priced at whichever end of the semiconductor's range of chemical potentials favours it least"], "electron_barrier_eV": 1.98, "hole_barrier_eV": 3.8, "hse06_band_gap_eV": 5.78, "interface_energy_J_per_m2": 3.65, "interface_energy_with_no_reservoir_J_per_m2": 3.69, "values_are": "means over the cells", "cells_without_a_result": 0, "barrier_standard_error_eV": 0.27, "barrier_standard_error_is": "from the 0.27 eV by which such a contact's cells usually scatter", "chemical_potentials_against_the_elements_eV": {"B": -1.32, "N": -1.32, "Mg": -0.19, "Cu": -0.1}, "cells": [{"contact_face": "(110)", "contact_strains_percent": [3.9, 3.9], "area_angstrom2": 36.9, "formula": "B64Cu22Mg12N64", "electron_barrier_eV": 1.98, "hole_barrier_eV": 3.8, "interface_energy_J_per_m2": 3.65, "k_mesh": [6, 4, 1], "largest_force_eV_per_angstrom": 0.196, "relaxation_settled": true, "thickest_mixed_layer_angstrom": 0.0, "contact_atoms": 34, "contact_atoms_over_3.6_angstrom_from_the_semiconductors": 22, "structure_from_the_learned_potential": {"lattice_angstrom": [[5.11, 0.0, 0.0], [0.0, 7.227, 0.0], [-2.313, -1.811, 35.037]], "species": ["Mg", "Cu", "Cu", "Mg", "Cu", "Cu", "Mg", "Cu", "Cu", "Mg", "N", "N", "N", "N", "B", "B", "B", "B", "N", "N", "B", "N", "B", "N", "B", "B", "N", "N", "N", "N", "B", "B", "B", "B", "N", "N", "N", "N", "B", "B", "B", "B", "N", "N", "N", "N", "B", "B", "B", "B", "N", "N", "N", "N", "B", "B", "B", "B", "N", "N", "N", "N", "B", "B", "B", "B", "N", "N", "N", "N", "B", "B", "B", "B", "N", "N", "N", "N", "B", "B", "B", "B", "N", "N", "N", "N", "B", "B", "B", "B", "N", "N", "N", "N", "B", "B", "B", "B", "B", "B", "B", "B", "N", "N", "N", "N", "B", "B", "N", "N", "B", "B", "N", "N", "B", "B", "B", "B", "N", "N", "N", "N", "B", "B", "B", "N", "B", "N", "N", "N", "B", "B", "B", "B", "N", "N", "N", "N", "Mg", "Cu", "Cu", "Mg", "Cu", "Cu", "Mg", "Cu", "Cu", "Mg", "Cu", "Cu", "Cu", "Cu", "Mg", "Mg", "Cu", "Cu", "Cu", "Cu", "Mg", "Mg", "Cu", "Cu"], "cartesian_positions_angstrom": [[4.28, 7.211, -13.946], [0.566, 2.852, -13.924], [3.096, 2.776, -13.912], [1.731, 5.531, -13.896], [1.787, 1.005, -12.708], [4.325, 4.582, -12.684], [4.496, 1.898, -11.796], [0.377, 6.487, -11.618], [2.93, 6.35, -11.615], [1.93, 3.644, -11.59], [2.537, 2.588, -9.632], [5.1, 2.557, -9.636], [0.017, 6.246, -9.556], [2.571, 6.239, -9.552], [1.287, 5.554, -9.368], [3.848, 5.55, -9.375], [1.269, 1.89, -9.36], [3.816, 1.913, -9.332], [1.281, 4.448, -8.36], [3.83, 4.45, -8.361], [-0.004, 3.591, -8.314], [1.285, 0.842, -8.324], [2.554, 3.585, -8.306], [3.832, 0.848, -8.312], [5.118, -0.027, -8.288], [2.563, -0.028, -8.29], [5.115, 2.687, -7.042], [2.557, 2.694, -7.034], [2.55, 6.301, -7.022], [0.0, 6.29, -7.026], [1.279, 5.406, -6.988], [3.834, 1.8, -6.984], [3.828, 5.411, -6.992], [1.283, 1.794, -6.99], [1.278, 4.498, -5.754], [3.835, 4.498, -5.755], [3.833, 0.892, -5.751], [1.276, 0.89, -5.751], [2.556, -0.006, -5.728], [2.555, 3.601, -5.73], [-0.0, -0.009, -5.738], [0.005, 3.6, -5.737], [2.556, 2.703, -4.471], [2.56, 6.316, -4.475], [0.0, 6.32, -4.478], [0.003, 2.703, -4.477], [3.837, 5.415, -4.454], [1.28, 5.418, -4.459], [1.281, 1.801, -4.457], [3.834, 1.803, -4.457], [3.832, 4.517, -3.194], [3.832, 0.903, -3.194], [1.278, 4.517, -3.194], [1.278, 0.903, -3.194], [0.0, 0.0, -3.194], [0.0, 3.613, -3.194], [2.555, 0.0, -3.194], [2.555, 3.613, -3.194], [0.0, 6.323, -1.916], [0.0, 2.71, -1.916], [2.555, 6.323, -1.916], [2.555, 2.71, -1.916], [1.278, 1.807, -1.916], [1.278, 5.42, -1.916], [3.832, 1.807, -1.916], [3.832, 5.42, -1.916], [1.278, 0.903, -0.639], [1.278, 4.517, -0.639], [3.832, 0.903, -0.639], [3.832, 4.517, -0.639], [2.555, 3.613, -0.639], [2.555, 7.227, -0.639], [5.11, 3.613, -0.639], [5.11, 7.227, -0.639], [2.555, 2.71, 0.639], [2.555, 6.323, 0.639], [0.0, 2.71, 0.639], [0.0, 6.323, 0.639], [3.832, 5.42, 0.639], [3.832, 1.807, 0.639], [1.278, 5.42, 0.639], [1.278, 1.807, 0.639], [3.832, 4.517, 1.916], [3.832, 0.903, 1.916], [1.278, 4.517, 1.916], [1.278, 0.903, 1.916], [0.0, 0.0, 1.916], [0.0, 3.613, 1.916], [2.555, 0.0, 1.916], [2.555, 3.613, 1.916], [0.0, 6.323, 3.194], [0.0, 2.71, 3.194], [2.555, 6.323, 3.194], [2.555, 2.71, 3.194], [1.278, 1.807, 3.194], [1.278, 5.42, 3.194], [3.832, 1.807, 3.194], [3.832, 5.42, 3.194], [2.556, -0.007, 4.458], [5.112, 3.608, 4.458], [2.553, 3.609, 4.459], [-0.001, -0.003, 4.457], [3.828, 0.897, 4.475], [1.28, 0.895, 4.473], [3.832, 4.508, 4.475], [1.276, 4.514, 4.473], [1.274, 5.406, 5.739], [3.834, 1.794, 5.735], [5.111, 2.693, 5.748], [2.552, 6.302, 5.749], [3.83, 5.406, 5.737], [1.277, 1.793, 5.731], [2.554, 2.694, 5.754], [5.105, 6.304, 5.751], [-0.001, 3.604, 6.983], [2.548, 3.61, 6.992], [2.555, -0.015, 6.984], [5.108, -0.019, 6.99], [1.275, 0.873, 7.022], [1.27, 4.501, 7.04], [3.832, 4.495, 7.042], [3.832, 0.873, 7.024], [1.27, 1.78, 8.289], [3.822, 1.785, 8.291], [1.277, 5.391, 8.312], [0.0, 2.657, 8.314], [3.834, 5.397, 8.317], [2.545, 2.654, 8.324], [2.55, 6.255, 8.358], [5.108, 6.256, 8.366], [0.011, 3.724, 9.332], [2.558, 3.7, 9.363], [2.546, 0.132, 9.37], [5.098, 0.124, 9.385], [1.262, 0.821, 9.554], [3.819, 0.825, 9.556], [1.289, 4.397, 9.636], [3.836, 4.366, 9.636], [1.884, 5.449, 11.602], [0.886, 0.927, 11.627], [3.439, 1.058, 11.627], [4.43, 3.701, 11.808], [4.598, 6.38, 12.689], [2.027, 2.812, 12.711], [2.083, 0.106, 13.908], [0.72, 4.579, 13.923], [3.249, 4.656, 13.935], [4.645, 1.788, 13.957], [2.027, 2.799, 15.138], [4.581, 6.394, 15.132], [3.316, 0.985, 16.319], [0.768, 0.968, 16.324], [4.565, 3.709, 16.313], [2.009, 5.483, 16.324], [4.581, 6.397, 17.519], [2.029, 2.785, 17.522], [0.734, 4.581, 18.72], [3.296, 4.598, 18.724], [2.045, 0.094, 18.733], [4.602, 1.871, 18.724], [2.028, 2.777, 19.91], [4.583, 6.414, 19.903]]}, "structure_relaxed_in_r2scan": {"lattice_angstrom": [[5.11, 0.0, 0.0], [0.0, 7.227, 0.0], [-2.345, -1.785, 34.864]], "species": ["Mg", "Cu", "Cu", "Mg", "Cu", "Cu", "Mg", "Cu", "Cu", "Mg", "N", "N", "N", "N", "B", "B", "B", "B", "N", "N", "B", "N", "B", "N", "B", "B", "N", "N", "N", "N", "B", "B", "B", "B", "N", "N", "N", "N", "B", "B", "B", "B", "N", "N", "N", "N", "B", "B", "B", "B", "N", "N", "N", "N", "B", "B", "B", "B", "N", "N", "N", "N", "B", "B", "B", "B", "N", "N", "N", "N", "B", "B", "B", "B", "N", "N", "N", "N", "B", "B", "B", "B", "N", "N", "N", "N", "B", "B", "B", "B", "N", "N", "N", "N", "B", "B", "B", "B", "B", "B", "B", "B", "N", "N", "N", "N", "B", "B", "N", "N", "B", "B", "N", "N", "B", "B", "B", "B", "N", "N", "N", "N", "B", "B", "B", "N", "B", "N", "N", "N", "B", "B", "B", "B", "N", "N", "N", "N", "Mg", "Cu", "Cu", "Mg", "Cu", "Cu", "Mg", "Cu", "Cu", "Mg", "Cu", "Cu", "Cu", "Cu", "Mg", "Mg", "Cu", "Cu", "Cu", "Cu", "Mg", "Mg", "Cu", "Cu"], "cartesian_positions_angstrom": [[4.288, 7.139, -13.853], [0.606, 2.799, -13.859], [3.129, 2.698, -13.845], [1.738, 5.467, -13.811], [1.82, 0.938, -12.612], [4.33, 4.511, -12.591], [4.56, 1.831, -11.741], [0.394, 6.373, -11.534], [2.934, 6.25, -11.515], [1.958, 3.628, -11.5], [2.525, 2.646, -9.589], [5.094, 2.608, -9.605], [0.017, 6.322, -9.505], [2.575, 6.321, -9.494], [1.29, 5.586, -9.459], [3.843, 5.579, -9.467], [1.262, 1.926, -9.375], [3.805, 1.945, -9.356], [1.272, 4.497, -8.352], [3.835, 4.494, -8.355], [-0.006, 3.615, -8.355], [1.276, 0.898, -8.289], [2.548, 3.623, -8.341], [3.825, 0.903, -8.284], [5.112, 0.016, -8.309], [2.559, 0.017, -8.304], [5.108, 2.714, -7.027], [2.554, 2.72, -7.024], [2.552, 6.317, -7.014], [-0.003, 6.318, -7.018], [1.275, 5.421, -7.022], [3.83, 1.816, -6.998], [3.83, 5.42, -7.025], [1.277, 1.817, -7.002], [1.277, 4.513, -5.749], [3.833, 4.512, -5.751], [3.832, 0.9, -5.737], [1.274, 0.9, -5.74], [2.552, -0.006, -5.744], [2.554, 3.613, -5.749], [-0.002, -0.01, -5.743], [0.001, 3.614, -5.752], [2.554, 2.711, -4.467], [2.554, 6.32, -4.468], [-0.002, 6.319, -4.464], [0.0, 2.71, -4.47], [3.831, 5.418, -4.471], [1.276, 5.419, -4.47], [1.277, 1.808, -4.467], [3.832, 1.809, -4.466], [3.832, 4.517, -3.194], [3.832, 0.903, -3.194], [1.278, 4.517, -3.194], [1.278, 0.903, -3.194], [0.0, 0.0, -3.194], [0.0, 3.613, -3.194], [2.555, 0.0, -3.194], [2.555, 3.613, -3.194], [0.0, 6.323, -1.916], [0.0, 2.71, -1.916], [2.555, 6.323, -1.916], [2.555, 2.71, -1.916], [1.278, 1.807, -1.916], [1.278, 5.42, -1.916], [3.832, 1.807, -1.916], [3.832, 5.42, -1.916], [1.278, 0.903, -0.639], [1.278, 4.517, -0.639], [3.832, 0.903, -0.639], [3.832, 4.517, -0.639], [2.555, 3.613, -0.639], [2.555, 7.227, -0.639], [5.11, 3.613, -0.639], [5.11, 7.227, -0.639], [2.555, 2.71, 0.639], [2.555, 6.323, 0.639], [0.0, 2.71, 0.639], [0.0, 6.323, 0.639], [3.832, 5.42, 0.639], [3.832, 1.807, 0.639], [1.278, 5.42, 0.639], [1.278, 1.807, 0.639], [3.832, 4.517, 1.916], [3.832, 0.903, 1.916], [1.278, 4.517, 1.916], [1.278, 0.903, 1.916], [0.0, 0.0, 1.916], [0.0, 3.613, 1.916], [2.555, 0.0, 1.916], [2.555, 3.613, 1.916], [0.0, 6.323, 3.194], [0.0, 2.71, 3.194], [2.555, 6.323, 3.194], [2.555, 2.71, 3.194], [1.278, 1.807, 3.194], [1.278, 5.42, 3.194], [3.832, 1.807, 3.194], [3.832, 5.42, 3.194], [2.558, 0.0, 4.47], [5.109, 3.614, 4.467], [2.556, 3.614, 4.466], [-0.003, 0.001, 4.47], [3.832, 0.904, 4.47], [1.278, 0.898, 4.465], [3.832, 4.517, 4.472], [1.278, 4.514, 4.468], [1.277, 5.424, 5.745], [3.834, 1.808, 5.743], [5.113, 2.711, 5.741], [2.555, 6.326, 5.754], [3.831, 5.426, 5.751], [1.279, 1.8, 5.74], [2.554, 2.712, 5.742], [5.109, 6.323, 5.751], [-0.002, 3.63, 6.998], [2.558, 3.63, 7.002], [2.558, 0.008, 7.025], [5.108, 0.003, 7.025], [1.278, 0.898, 7.012], [1.278, 4.525, 7.017], [3.833, 4.531, 7.028], [3.834, 0.905, 7.013], [1.272, 1.821, 8.303], [3.828, 1.822, 8.31], [1.283, 5.422, 8.339], [0.006, 2.709, 8.28], [3.836, 5.424, 8.361], [2.553, 2.705, 8.285], [2.554, 6.303, 8.348], [5.11, 6.299, 8.354], [0.026, 3.748, 9.356], [2.57, 3.727, 9.378], [2.54, 0.165, 9.456], [5.096, 0.158, 9.465], [1.255, 0.898, 9.494], [3.811, 0.9, 9.506], [1.307, 4.447, 9.589], [3.848, 4.41, 9.604], [1.861, 5.44, 11.501], [0.893, 0.838, 11.514], [3.433, 0.969, 11.534], [4.371, 3.651, 11.739], [4.602, 6.328, 12.59], [2.004, 2.754, 12.613], [2.086, 0.059, 13.81], [0.693, 4.516, 13.845], [3.217, 4.619, 13.859], [4.646, 1.734, 13.853], [2.009, 2.749, 15.051], [4.566, 6.347, 15.035], [3.314, 0.948, 16.233], [0.764, 0.906, 16.23], [4.54, 3.646, 16.217], [1.984, 5.456, 16.24], [4.571, 6.348, 17.425], [2.017, 2.735, 17.44], [0.713, 4.523, 18.635], [3.274, 4.564, 18.633], [2.047, 0.036, 18.648], [4.604, 1.846, 18.626], [2.022, 2.739, 19.83], [4.579, 6.367, 19.814]]}}], "run_times": ["structure search with the learned potential PET-MAD (162 atoms): 998 s on 16 vCPUs (AMD EPYC).", "r²SCAN relaxation in our DFT code (162 atoms): 655 s on 16 vCPUs (Intel Xeon).", "r²SCAN single point in our DFT code (162 atoms): 863 s on 16 vCPUs (Intel Xeon)."]}